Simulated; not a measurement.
{"formula": "Cu3PS4", "space_group": "I-42m", "property": "orbital make-up of the electronic states", "method": {"name": "r²SCAN, with Löwdin's projections of the states", "program": "our DFT code", "known_error": "In our tests on 61 crystals, our DFT code and VASP agreed within 0.05 eV on a centre and 1 point on a share nine times in ten, but another choice of orbitals often changes a share by 10 to 60% of itself, and typically moves a centre by 0.1 eV, or by 0.3 for an early metal's d and 0.7 for a metal's p."}, "notes": ["Our DFT code projects the states on free atoms' orbitals, made orthogonal by Löwdin's method, and our own script averages over energy, so counts and shares are approximate.", "A shell's centre is the mean energy of the middle 80% of its filled states, over all its element's atoms, and its marks are the means around their 10% and 90% points. Its count includes its share of the bonds, so a formally empty shell has one too.", "Energies are from the valence-band top, and states are counted down to −12 eV, or −17 for P 3p and S 3p. A shell may have gaps between its marks, so its centre is a mean and needn't be a level. Weight in a distant band can pull a mark far out, and the centre too.", "The shares of the highest filled and the lowest empty state are means over any states that are degenerate with them. Those within 0.3 eV can differ, since a flatter band nearby can outweigh that state.", "The remaining notes are on the crystal's structure and ground state.", "r²SCAN puts Cu's and Ag's filled d levels too high, so such a compound's gap is typically 0.6 to 1.1 eV too narrow, and can close."], "caution": "Some of these results are doubtful; see the notes after them.", "structure": {"cell": {"a": 5.188, "c": 10.201}, "sites": [["Cu", "2a", 0, 0, 0], ["Cu", "4d", 0, 0.5, 0.25], ["P", "2b", 0, 0, 0.5], ["S", "8i", 0.232, 0.232, 0.3805]], "relaxed_in": "r²SCAN", "starting_structure": "a calculated one from the Open Quantum Materials Database"}, "values": {"filled_shells": {"Cu 3d": {"electrons_per_atom": 9.7, "centre_eV": -2.12, "lower_mark_eV": -4.1, "upper_mark_eV": -0.9}, "P 3p": {"electrons_per_atom": 2.8, "centre_eV": null, "lower_mark_eV": null, "upper_mark_eV": -3.1}, "S 3p": {"electrons_per_atom": 4.7, "centre_eV": -4.54, "lower_mark_eV": -7.4, "upper_mark_eV": -0.9}}, "shares_within_0.3_eV_of_the_valence_band_top_percent": {"Cu 3d": 51, "S 3p": 44, "P 3p": 1, "the rest": 4}, "shares_within_0.3_eV_of_the_conduction_band_bottom_percent": {"S 3p": 47, "Cu 3d": 9, "P 3p": 1, "the rest": 43}, "shares_of_the_highest_filled_state_percent": {"Cu 3d": 49, "S 3p": 47, "P 3p": 1, "the rest": 4}, "shares_of_the_lowest_empty_state_percent": {"S 3p": 46, "Cu 3d": 10, "the rest": 45}}, "ground_state": {"method": "r²SCAN", "program": "our DFT code", "energy_above_hull_meV_per_atom": 6, "magnetic_order": "none"}, "notes_on_the_results": {"notes": ["Part of P 3p lies far down, among the s bands, which pull its lower mark down to −14.6 eV, and can pull its centre too, which comes out at −8.48 eV, so neither is given as a value.", "The rest of the states lies in shells that aren't named, such as most elements' outer s, or in no orbital, as between the atoms. At the conduction-band bottom it is so large that the named shells are a poor description. Most metals' empty p shells aren't projected on, so their neighbours' counts and shares take in part of that weight.", "The remaining notes are on the crystal's structure and ground state.", "The crystal lies 6 meV per atom above another structure of this formula, a measured one (COD 8104123) in space group Pmn2_1."]}, "run_times": {"this_property": ["Our DFT code, r²SCAN single point with density of states (8 atoms, 6×6×6 k-mesh, 12×12×12 k-mesh for the density of states): 12 s on 16 vCPUs (AMD EPYC)."]}}